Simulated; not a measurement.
{"formula": "AuIn4S3", "space_group": "Pmmn", "property": "Mössbauer parameters", "of": {"nucleus": "197Au"}, "method": {"name": "r²SCAN+rVV10", "program": "dft", "known_error": "Those of linear gold(I) were 11 to 38% too small, and those of square-planar gold(III) up to 1.9 mm/s off, most of all where the measured one is near zero."}, "notes": ["Spin–orbit coupling is left out, which can move the gradients at and beside Au and In. In our tests it moved some heavy elements' by next to nothing, and Bi's in Bi₂Se₃ by over half.", "Where the asymmetry is near 1, the signs and Vzz's axis say little.", "The line was fitted to shifts from −1.47 to +2.45 mm/s, so one outside that range may be further off."], "structure": {"origin_choice": 2, "cell": {"a": 5.536, "b": 7.83, "c": 8.949}, "sites": [["Au", "2a", 0.25, 0.25, 0.096], ["In", "2a", 0.25, 0.25, 0.7995], ["In", "2b", 0.25, 0.75, 0.9258], ["In", "4e", 0.25, 0.0537, 0.3513], ["S", "2b", 0.25, 0.75, 0.2447], ["S", "4e", 0.25, 0.5127, 0.6306]], "relaxed_in": "r²SCAN+rVV10", "starting_structure": "a calculated one from the Alexandria database"}, "values": {"sites": {"Au": {"isomer_shift_mm_per_s": null, "quadrupole_splitting_mm_per_s": 2.56, "Vzz_1e21_V_per_m2": 21.7, "asymmetry": 0.85, "Vzz_axis": "along b"}}}, "ground_state": {"method": "r²SCAN+rVV10", "program": "dft", "energy_above_hull_meV_per_atom": 122, "magnetic_order": "none"}, "notes_on_the_results": {"notes": ["The parameters are for atoms at rest. Velocities are for the γ ray of 77.3 keV. The splitting has the sign of eQVzz, for the ground level's tabulated quadrupole moment Q of +547 mb (Stone, IAEA, INDC(NDS)-0833, 2021).", "At Au the isomer shift comes out as +3.89 mm/s.", "By Löwdin's projections in the DFT code, Au's d orbitals hold 9.64 electrons, and dxy + dx²−y² − (dxz + dyz)/2 − dz² is −0.09, with z along the axis of Vzz. These counts move charge from anions to cations, so they compare only between sites with like neighbours, and to about 0.03 electron. A positive imbalance makes Vzz more positive, but uneven p orbitals, which aren't counted, often outweigh it.", "The isomer shift is against a source in Pt, from the density at the nucleus by a straight line that is fitted to the measured shifts of 12 sites. It misses those by nearly a fifth of their range, so the shift isn't given as a value.", "The remaining notes are on the crystal's structure and ground state.", "The crystal's relaxation began in space group Pmn2_1 with 16 atoms in the primitive cell, and ended within 0.03 Å of the higher symmetry of space group Pmmn."]}, "run_times": {"this_property": ["r²SCAN+rVV10 single point with electric field gradients (16 atoms, 480 k-points): 1.7 min on 4 vCPUs (Intel Xeon).", "r²SCAN+rVV10 single point with electric field gradients on a coarser k-mesh as a check (16 atoms, 240 k-points): 59 s on 4 vCPUs (Intel Xeon).", "r²SCAN+rVV10 single point (16 atoms, 240 k-points): 28 s on 16 vCPUs (AMD EPYC).", "Together these used 18 vCPU-minutes."]}}